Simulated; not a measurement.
{"formula": "As2O3", "space_group": "P2_1", "property": "one free layer's structure and bands, and the energy to peel it off the crystal", "of": {"layer": "kind 1 of 2"}, "method": {"name": "r²SCAN+rVV10, with HSE06 for the gap that is marked so", "program": "dft", "known_error": "In our tests its exfoliation energies lay within the wide scatter of measurements for three crystals and 35% under the one measurement for a fourth, the gaps of 11 monolayers were on average a fifth narrower than tunnelling spectra give on a substrate (which itself narrows them), and the ionisation energies of three dichalcogenides were within 0.15 eV of the usual values on a substrate, so that with the narrow gaps their affinities came out 0.4 to 0.6 eV too large, while wide-gap BN's ionisation energy was 1.5 eV too small. Those tests were all without HSE06."}, "notes": ["X lies along the layer's a, and Y along its b.", "The layer's values leave out spin–orbit coupling.", "The crystal has layers of more than one kind, which stay unlike when they are free, so the energies and the spacing are their means.", "The shortest contact between the crystal's layers is O–O.", "The layer was relaxed with about 14 Å of vacuum between its images, keeping its symmetry, and wasn't tested for distortions or unstable vibrations. Its cell is converged to about 0.3% by its stress, with any steps made between relaxations in fixed cells.", "The space group and the ground state are the bulk crystal's, as are the sizes of the errors in the later notes, though their warnings about the method hold for the layer too.", "The remaining notes are on the crystal's structure and ground state.", "The gap in r²SCAN+rVV10 is typically 20 to 30% too narrow, by our tests."], "caution": "Some of these results are doubtful; see the notes after them.", "structure": {"free_layer": {"layer_group_in_its_standard_setting": "p2_111", "cell": {"a": 4.425, "b": 8.235, "gamma": 90.0}, "columns": ["element", "x", "y", "height_Å"], "atoms": [["As", 0.0472, 0.9375, -1.033], ["As", 0.3304, 0.3836, -0.569], ["As", 0.8304, 0.6164, 0.569], ["As", 0.5472, 0.0625, 1.033], ["O", 0.8692, 0.7461, -0.872], ["O", 0.7387, 0.0663, -0.557], ["O", 0.9435, 0.4329, -0.263], ["O", 0.4435, 0.5671, 0.263], ["O", 0.2387, 0.9337, 0.557], ["O", 0.3693, 0.2539, 0.872]], "relaxed_in": "r²SCAN+rVV10"}, "bulk_crystal": {"cell": {"a": 8.213, "b": 4.505, "c": 8.839, "beta": 102.72}, "sites": [["As", "2a", 0.0805, -0.0198, 0.1238], ["As", "2a", 0.1321, 0.4247, 0.5623], ["As", "2a", 0.368, 1.116, 0.9393], ["As", "2a", 0.4197, 0.5, 0.376], ["O", "2a", 0.0462, 0.7974, 0.9373], ["O", "2a", 0.0733, 0.8062, 0.5356], ["O", "2a", 0.2182, 0.3738, 0.3923], ["O", "2a", 0.2785, 0.1236, 0.1088], ["O", "2a", 0.4601, 0.6737, 0.5658], ["O", "2a", 0.4296, 0.4973, 0.9553]], "relaxed_in": "r²SCAN+rVV10", "starting_structure": "a calculated one from the Materials Project"}}, "values": {"exfoliation_energy_meV_per_Å2": 16.5, "exfoliation_energy_meV_per_atom": 61, "layer_band_gap_eV": 4.22, "layer_gap_is_direct": null, "layer_least_direct_gap_eV": 4.24, "layer_least_direct_gap_at": "a point 0.3 of the way from Γ to Y", "layer_band_gap_hse06_eV": 5.04, "layer_ionisation_energy_eV": 6.31, "layer_electron_affinity_eV": 2.09, "layer_magnetic_order": "none", "layer_thickness_between_outermost_nuclei_Å": 2.07, "layer_strain_when_freed_percent": {"least": -1.8, "greatest": 0.3}, "layer_spacing_in_the_crystal_Å": 4.31, "shortest_contact_between_layers_Å": 2.89}, "ground_state": {"method": "r²SCAN+rVV10", "program": "dft", "energy_above_hull_meV_per_atom": 11, "magnetic_order": "none"}, "notes_on_the_results": {"notes": ["The layer's gap comes out indirect, with its valence top at Γ and its conduction bottom at a point 0.4 of the way from Γ to Y, but by under 0.1 eV, too little for the method to settle.", "In HSE06, by the DFT code, at the same positions and without spin–orbit coupling, the layer's gap is 5.04 eV, direct or nearly so. The crystal's gap in HSE06 is 4.31 eV.", "The remaining notes are on the crystal's structure and ground state.", "The crystal's relaxation moved far from the starting structure.", "The crystal lies 11 meV per atom above another structure of this formula, a measured one (COD 9009693) in space group P2_1/c."]}, "run_times": {"this_property": ["r²SCAN+rVV10 single point, 11 runs (20 atoms, 60 k-points): 9 to 18 s each on 16 vCPUs (AMD EPYC), summing to 2.6 min.", "r²SCAN+rVV10 single point, 4 runs (10 atoms, 15 k-points, cell with vacuum): 11 to 14 s each on 4 vCPUs (AMD EPYC), summing to 53 s.", "r²SCAN+rVV10 relaxation in a fixed cell, 9 runs (10 atoms, 15 k-points, cell with vacuum): from 8 s (5 steps) to 23 s (6 steps) on 16 vCPUs (AMD EPYC), summing to 1.8 min.", "r²SCAN+rVV10 single point with band energies, 6 runs (10 atoms, 15 k-points, cell with vacuum): from 11 s (bands at 25 k-points) to 18 s (bands at 55 k-points) on 16 vCPUs (AMD EPYC), summing to 85 s.", "r²SCAN+rVV10 single point with band energies (10 atoms, 15 k-points, bands at 10 k-points, cell with vacuum): 14 s on 4 vCPUs (AMD EPYC).", "HSE06 single point with band energies, 3 runs: from 29 s (10 atoms, 15 k-points, bands at 2 k-points, cell with vacuum) to 37 s (10 atoms, 8 k-points, bands at 2 k-points, cell with vacuum) on 16 vCPUs (AMD EPYC), summing to 1.7 min.", "Together these used 2.1 vCPU-hours."]}}